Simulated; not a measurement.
{"formula": "K4CaU3O12", "space_group": "Im-3m", "property": "Seebeck coefficient against doping and temperature", "of": {"carriers": "electrons"}, "method": {"name": "Boltzmann equation at a constant relaxation time, on r²SCAN's bands with spin–orbit coupling", "program": "The DFT code and BoltzTraP2 26.3.1", "known_error": "In our only tests with gaps over 1 eV in r²SCAN, on three oxides and TiCoSb, whose gaps reach 2.2 eV, it fell short of all 14 measured coefficients, typically by a third."}, "notes": ["BoltzTraP2 interpolated the bands from 29 k-points that symmetry leaves distinct, and misses further points near the edges by about 2 meV.", "Each mass is that of one parabolic band with as many electrons and the same conductivity or Seebeck coefficient.", "While one sign of carrier conducts, the coefficient depends on how the relaxation time changes with energy, and not on its length. The second set of values has scattering in proportion to the density of states, which in doped crystals missed measurements by more, nearly always falling short, and sometimes had the wrong sign.", "Doping only moves the Fermi level in the static crystal's bands, which is crude at 10²¹ per cm³. Phonon drag and polarons are left out, and whether the crystal can be so doped or so heated isn't calculated.", "The remaining notes are on the crystal's structure and ground state.", "Where empty 5f levels set the gap, that in r²SCAN can be far narrower than a hybrid functional's, and we haven't tested it against measurement.", "With spin–orbit coupling a gap in r²SCAN is usually too narrow, so it needn't be nearer the real one than the gap without."], "caution": "Some of these results are doubtful; see the notes after them.", "structure": {"cell": {"a": 8.602}, "sites": [["K", "8c", 0.25, 0.25, 0.25], ["Ca", "2a", 0, 0, 0], ["U", "6b", 0, 0.5, 0.5], ["O", "12d", 0.25, 0, 0.5], ["O", "12e", 0.2734, 0, 0]], "relaxed_in": "r²SCAN", "starting_structure": "a measured one from the Crystallography Open Database"}, "values": {"net_doping_per_cm3": [1e+18, 1e+19, 1e+20, 1e+21], "seebeck_coefficient_microvolt_per_K": {"300 K": [-764, -566, -368, -173], "600 K": [-844, -646, -448, -252], "900 K": [-883, -700, -502, -306]}, "seebeck_coefficient_with_scattering_by_density_of_states_microvolt_per_K": {"300 K": [-718, -520, -322, -136], "600 K": [-886, -689, -492, -310], "900 K": [-931, -783, -585, -392]}, "conductivity_over_relaxation_time_1e18_per_ohm_m_s": {"300 K": [0.0012, 0.012, 0.12, 1.0], "600 K": [0.0007, 0.007, 0.07, 0.65], "900 K": [0.00059, 0.0058, 0.058, 0.56]}, "undoped_seebeck_coefficient_microvolt_per_K": {"900 K": 990}, "undoped_seebeck_coefficient_with_scattering_by_density_of_states_microvolt_per_K": {"900 K": 1013}, "undoped_conductivity_over_relaxation_time_1e18_per_ohm_m_s": {"900 K": 0.00024}, "undoped_carriers_of_each_sign_per_cm3": {"900 K": 1.8e+16}, "fermi_level_above_the_conduction_band_bottom_eV": {"300 K": [-0.18, -0.12, -0.06, 0.0], "600 K": [-0.42, -0.3, -0.18, -0.06], "900 K": [-0.67, -0.49, -0.31, -0.12]}, "conductivity_mass_in_electron_masses": {"300 K": [23, 23, 23, 27], "600 K": [40, 40, 40, 43], "900 K": [48, 48, 48, 50]}, "seebeck_mass_in_electron_masses": {"300 K": [8.1, 8.1, 8.1, 7.6], "600 K": [7.5, 7.5, 7.5, 7.5], "900 K": [7.7, 7.7, 7.7, 7.7]}, "highest_power_factor_over_relaxation_time_1e10_W_per_m_K2_s": {"300 K": 3.1, "600 K": 4.1, "900 K": 5.3}, "doping_at_that_power_factor_per_cm3": {"300 K": 8e+20, "600 K": 1e+21, "900 K": 1e+21}, "seebeck_coefficient_at_that_power_factor_microvolt_per_K": {"300 K": -192, "600 K": -252, "900 K": -306}, "gap_of_these_bands_eV": 1.8}, "ground_state": {"method": "r²SCAN", "program": "dft", "energy_above_hull_meV_per_atom": 0, "magnetic_order": "none"}, "notes_on_the_results": {"notes": ["The undoped crystal's own electrons and holes change the coefficient by 10 μV/K or more up to 10¹⁸ per cm³ at 900 K, and the second set's often at heavier doping and lower temperature too. Those values hang on the gap, and on giving electrons and holes the same relaxation time. r²SCAN usually makes a gap too narrow.", "The electrons are so heavy that they may hop rather than move in bands, which the calculation assumes.", "The bands have a gap of 1.80 eV, against a gap of 2.40 eV without spin–orbit coupling. r²SCAN puts empty f bands too low and filled ones too high, so these results would be unreliable if the narrow f bands of U lay near a band edge, which this calculation doesn't tell.", "Within 0.3 eV of their bottom, the conduction bands have minima at H (one valley), at Γ (one valley, 0.07 eV higher), at Γ (one valley, 0.11 eV higher), at P (2 valleys, 0.14 eV higher) and further off at other points. Valleys with a barrier of under 15 meV between them count as one.", "The electrons are so heavy that their band is probably the f band of U, so these values are unreliable.", "The undoped values hang on the gap, and the coefficient above all on the assumption that electrons and holes have the same relaxation time. At 900 K they hold only for a perfect crystal, since a real one's defects can outnumber so few carriers. At 900 K the coefficient can be tens of μV/K off, since the sums count no state over 18 kT from the Fermi level. At 300 and 600 K the gap is too wide for the sums to give them.", "The highest power factor is sought among the dopings of 10¹⁷ to 10²¹ per cm³ that give the coefficient the carriers' own sign, and leave the Fermi level within 0.5 eV of the gap. At 600 and 900 K it is still rising at one of those limits."]}, "run_times": {"this_property": ["r²SCAN+SOC single point with band energies, 3 runs (20 atoms, 3×3×3 k-mesh): from 10 s (bands at 8 k-points) to 26 s (bands at 43 k-points) on 16 vCPUs (AMD EPYC), summing to 49 s.", "BoltzTraP2, band interpolation and Boltzmann transport (20 atoms, 17 bands, 29 irreducible k-points): 4 s on 4 vCPUs (AMD EPYC).", "BoltzTraP2, band interpolation and search for valleys (20 atoms, 17 bands, 29 irreducible k-points): 2 s on 4 vCPUs (AMD EPYC).", "Together these used 13 vCPU-minutes."]}}